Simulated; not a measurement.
{"formula": "ZrNbNi6", "space_group": "P-6m2", "property": "plasma frequency and Fermi velocity", "method": {"name": "r²SCAN", "program": "The DFT code and BoltzTraP2 26.3.1", "known_error": "In our tests on 28 metals, its plasma frequencies missed the measured ones by 13% in the median and were mostly too high, most of all in the magnets Fe and FeSn, at 1.7 and 2.6 times the measured."}, "notes": ["BoltzTraP2 interpolated the bands from 168 irreducible k-points. The sums over the Fermi surface are at 300 K, without spin–orbit coupling. The plasma frequency is Drude's, unscreened. All electrons are taken to have one mean free path λ, which isn't calculated. Correlations that make electrons heavier are left out."], "structure": {"cell": {"a": 5.17, "c": 4.285}, "sites": [["Zr", "1a", 0, 0, 0], ["Nb", "1d", "1/3", "2/3", 0.5], ["Ni", "3j", 0.5048, 0.4952, 0], ["Ni", "3k", 0.8237, 0.1763, 0.5]], "relaxed_in": "r²SCAN", "starting_structure": "a calculated one from the Alexandria database"}, "values": {"plasma_frequency_eV": 2.92, "rms_fermi_velocity_1e5_m_per_s": 2.8, "resistivity_times_mean_free_path_1e-16_ohm_m2": 19.0, "lowest_plasma_frequency_eV": 2.63, "highest_plasma_frequency_eV": 3.41, "resistivity_times_mean_free_path_along_best_axis_1e-16_ohm_m2": 11.4, "resistivity_times_mean_free_path_along_worst_axis_1e-16_ohm_m2": 28.6}, "ground_state": {"method": "r²SCAN", "program": "dft", "energy_above_hull_meV_per_atom": 13, "magnetic_order": "none"}, "notes_on_the_results": {"notes": ["The plasma frequency is 2.63 eV in the ab plane and 3.41 along c, with a root mean square of 2.92. On their own k-mesh, these sums have 0.52 states per eV and atom at the Fermi level.", "The resistivity times λ is 28.6 × 10⁻¹⁶ Ω m² in the ab plane and 11.4 along c, with a harmonic mean of 19.0."]}, "run_times": {"this_property": ["r²SCAN single point with band energies, 2 runs (8 atoms, 576 k-points): 21 s (bands at 72 k-points) and 27 s (bands at 168 k-points) on 4 vCPUs (AMD EPYC).", "r²SCAN single point with band energies (8 atoms, 576 k-points, bands at 320 k-points): 10 s on 16 vCPUs (AMD EPYC).", "BoltzTraP2, band interpolation and Boltzmann transport, 2 runs (8 atoms, 6 bands): 4 s (72 irreducible k-points) and 5 s (168 irreducible k-points) on 4 vCPUs.", "Together these used 6.5 vCPU-minutes."]}}